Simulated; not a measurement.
{"series": "Crystals in P6_3/mmc with 6 Rh and 2 X in the primitive cell (further candidates)", "what_changes": "the element X, and at times its site or the structure's type", "about": "These values are gathered from the members' own records, and the series may have further members that aren't given here. A pair of members is compared in the methods that have both. The methods disagree on it if two put it in opposite orders, each by more than any stated margin, and it's otherwise too close to tell if one is within that margin. Signs are counted likewise. A percentage is null where the mean size is within the margin. Agreement between methods doesn't show that they're right.", "quantities": [{"quantity": "the mean ρλ at 295 K, in 1e-16 Ω m²", "methods_and_checks": ["Plane-wave PAW DFT, on perfect crystals, each at its functional's own 0 K lattice."], "members": [{"member": "NbRh3 (space group P6_3/mmc)", "note": "In HSE06 the program warned of a possible lower state, with a gap or unpaired spins, though true metals can get that warning too. A search of the primitive cell found none.", "r²SCAN": 9.22, "PBEsol": 9.15, "RPBE": 9.38, "r²SCAN with spin–orbit coupling": 9.35, "LAK": 9.17, "TASK": 8.92, "HSE06": 9.53}, {"member": "MoRh3 (space group P6_3/mmc)", "note": "In HSE06 the program warned of a possible lower state, with a gap or unpaired spins, though true metals can get that warning too. A search of the primitive cell found one 2.1 meV an atom lower, with opposed moments of up to 0.39 µB. All other HSE06 values here are of the higher state. In HSE06 the lower one's mean ρλ is 14.4e-16 Ω m², or 1.53 times the higher one's. Hybrids tend to overstate metals' magnetism, and no finer mesh was tried, so the real crystal may have no such state.", "r²SCAN": 8.98, "PBEsol": 8.85, "RPBE": 9.22, "r²SCAN with spin–orbit coupling": 9.12, "LAK": 8.97, "TASK": 8.85, "HSE06": 9.45}, {"member": "WRh3 (space group P6_3/mmc)", "note": "In HSE06 the program warned of a possible lower state, with a gap or unpaired spins, though true metals can get that warning too. A search of the primitive cell found one 4.4 meV an atom lower, with opposed moments of up to 0.36 µB. All other HSE06 values here are of the higher state. In HSE06 the lower one's mean ρλ is 17.6e-16 Ω m², or 1.61 times the higher one's. Hybrids tend to overstate metals' magnetism, and no finer mesh was tried, so the real crystal may have no such state.", "r²SCAN": 10.2, "PBEsol": 9.94, "RPBE": 10.4, "r²SCAN with spin–orbit coupling": 10.5, "LAK": 10.5, "TASK": 10.2, "HSE06": 11.0}], "agreement": {"margin": 0.05, "all methods": {"on_each_member's_sign": {"agree": 3, "disagree": 0}, "on_each_pair's_order": {"agree": 3, "disagree": 0}}, "PBEsol against r²SCAN": {"on_each_member's_sign": {"agree": 3, "disagree": 0}, "on_each_pair's_order": {"agree": 3, "disagree": 0}, "mean_difference": -0.153, "mean_absolute_difference_as_percent_of_the_mean_size": 1.6, "mean_absolute_difference_in_changes_between_members_as_percent_of_their_mean_size": 15.6}, "RPBE against r²SCAN": {"on_each_member's_sign": {"agree": 3, "disagree": 0}, "on_each_pair's_order": {"agree": 3, "disagree": 0}, "mean_difference": 0.2, "mean_absolute_difference_as_percent_of_the_mean_size": 2.1, "mean_absolute_difference_in_changes_between_members_as_percent_of_their_mean_size": 6.6}, "r²SCAN with spin–orbit coupling against r²SCAN": {"on_each_member's_sign": {"agree": 3, "disagree": 0}, "on_each_pair's_order": {"agree": 3, "disagree": 0}, "mean_difference": 0.19, "mean_absolute_difference_as_percent_of_the_mean_size": 2.0, "mean_absolute_difference_in_changes_between_members_as_percent_of_their_mean_size": 13.9}, "LAK against r²SCAN": {"on_each_member's_sign": {"agree": 3, "disagree": 0}, "on_each_pair's_order": {"agree": 3, "disagree": 0}, "mean_difference": 0.08, "mean_absolute_difference_as_percent_of_the_mean_size": 1.3, "mean_absolute_difference_in_changes_between_members_as_percent_of_their_mean_size": 28.7}, "TASK against r²SCAN": {"on_each_member's_sign": {"agree": 3, "disagree": 0}, "on_each_pair's_order": {"agree": 3, "disagree": 0}, "mean_difference": -0.143, "mean_absolute_difference_as_percent_of_the_mean_size": 1.5, "mean_absolute_difference_in_changes_between_members_as_percent_of_their_mean_size": 24.6}, "HSE06 against r²SCAN": {"on_each_member's_sign": {"agree": 3, "disagree": 0}, "on_each_pair's_order": {"agree": 3, "disagree": 0}, "mean_difference": 0.527, "mean_absolute_difference_as_percent_of_the_mean_size": 5.6, "mean_absolute_difference_in_changes_between_members_as_percent_of_their_mean_size": 40.2}}}, {"quantity": "the bulk's mean phonon-limited resistivity at 295 K, in µΩ cm", "methods_and_checks": ["Plane-wave PAW DFT, on perfect crystals, each at its functional's own 0 K lattice. The linearised Boltzmann equation was solved with harmonic phonons and their couplings from density-functional perturbation theory. It leaves out thermal expansion, anharmonicity, defects, and scattering by other electrons or by spins. A mean resistivity is that of the mean conductivity. A mean free path is the Fermi surface's ρλ over the resistivity, unless it's weighted by the current. This method missed its lab check. At room temperature the main method differed from the measured phonon-limited resistivities of 10 compounds by a factor of 1.6 on average (7 too low). Studies of one compound can differ by 70%. It differed from 16 less certain values, most of which include defects' resistance, by a factor of 1.9 on average (15 too low)."], "members": [{"member": "NbRh3 (space group P6_3/mmc)", "r²SCAN": 10.7, "PBEsol": 9.85, "RPBE": 12.0, "r²SCAN with spin–orbit coupling": 11.3}, {"member": "MoRh3 (space group P6_3/mmc)", "r²SCAN": 19.6, "PBEsol": 17.3, "RPBE": 21.1, "r²SCAN with spin–orbit coupling": 20.4}, {"member": "WRh3 (space group P6_3/mmc)", "r²SCAN": 21.2, "PBEsol": 18.9, "RPBE": 22.7, "r²SCAN with spin–orbit coupling": 22.6}], "agreement": {"margin": 0.05, "all methods": {"on_each_member's_sign": {"agree": 3, "disagree": 0}, "on_each_pair's_order": {"agree": 3, "disagree": 0}}, "PBEsol against r²SCAN": {"on_each_member's_sign": {"agree": 3, "disagree": 0}, "on_each_pair's_order": {"agree": 3, "disagree": 0}, "mean_difference": -1.82, "mean_absolute_difference_as_percent_of_the_mean_size": 10.6, "mean_absolute_difference_in_changes_between_members_as_percent_of_their_mean_size": 13.8}, "RPBE against r²SCAN": {"on_each_member's_sign": {"agree": 3, "disagree": 0}, "on_each_pair's_order": {"agree": 3, "disagree": 0}, "mean_difference": 1.43, "mean_absolute_difference_as_percent_of_the_mean_size": 8.3, "mean_absolute_difference_in_changes_between_members_as_percent_of_their_mean_size": 1.9}, "r²SCAN with spin–orbit coupling against r²SCAN": {"on_each_member's_sign": {"agree": 3, "disagree": 0}, "on_each_pair's_order": {"agree": 3, "disagree": 0}, "mean_difference": 0.933, "mean_absolute_difference_as_percent_of_the_mean_size": 5.4, "mean_absolute_difference_in_changes_between_members_as_percent_of_their_mean_size": 7.6}}}, {"quantity": "the mean resistivity of a 10 nm square line with diffuse walls at 295 K, in µΩ cm", "methods_and_checks": ["Plane-wave PAW DFT, on perfect crystals, each at its functional's own 0 K lattice. Each film or square line is a flawless single crystal at 295 K, with the bulk's bands, and with walls that are assumed to scatter every electron diffusely. Grain boundaries, liners, surface states and confinement are left out, so the narrowest widths only show that model's limit. It's solved in the relaxation-time approximation, in which each state takes the transport time of the nearest patch of the Fermi surface in the bulk's full Boltzmann solution for scattering by phonons. A mean is over 192 evenly spread orientations, as for long grains in series. This model passed its lab check on elemental metals' films. With diffuse faces the main method differed from 16 measured rises in resistivity of thin single-crystal films, of 6 elemental metals and nearly all from one laboratory, by 39% on average (12 too low), where our limit for passing is 50%, and gave about half of the one magnet's. It differed from 12 less certain values by a factor of 1.5 on average. An earlier study of this model missed a stricter limit on more films. Lines are unchecked. No compound has a firm check."], "members": [{"member": "NbRh3 (space group P6_3/mmc)", "r²SCAN": 20.5, "PBEsol": 19.6, "RPBE": 22.0, "r²SCAN with spin–orbit coupling": 21.1}, {"member": "MoRh3 (space group P6_3/mmc)", "r²SCAN": 29.7, "PBEsol": 27.1, "RPBE": 31.4, "r²SCAN with spin–orbit coupling": 30.6}, {"member": "WRh3 (space group P6_3/mmc)", "r²SCAN": 33.3, "PBEsol": 30.3, "RPBE": 34.9, "r²SCAN with spin–orbit coupling": 34.7}], "agreement": {"margin": 0.2, "all methods": {"on_each_member's_sign": {"agree": 3, "disagree": 0}, "on_each_pair's_order": {"agree": 3, "disagree": 0}}, "PBEsol against r²SCAN": {"on_each_member's_sign": {"agree": 3, "disagree": 0}, "on_each_pair's_order": {"agree": 3, "disagree": 0}, "mean_difference": -2.17, "mean_absolute_difference_as_percent_of_the_mean_size": 7.8, "mean_absolute_difference_in_changes_between_members_as_percent_of_their_mean_size": 16.4}, "RPBE against r²SCAN": {"on_each_member's_sign": {"agree": 3, "disagree": 0}, "on_each_pair's_order": {"agree": 3, "disagree": 0}, "mean_difference": 1.6, "mean_absolute_difference_as_percent_of_the_mean_size": 5.7, "mean_absolute_difference_in_changes_between_members_as_percent_of_their_mean_size": 1.6}, "r²SCAN with spin–orbit coupling against r²SCAN": {"on_each_member's_sign": {"agree": 3, "disagree": 0}, "on_each_pair's_order": {"agree": 3, "disagree": 0}, "mean_difference": 0.967, "mean_absolute_difference_as_percent_of_the_mean_size": 3.5, "mean_absolute_difference_in_changes_between_members_as_percent_of_their_mean_size": 6.3}}}]}